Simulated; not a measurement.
{"formula": "La7Pt5Ag", "space_group": "Cmcm", "property": "orbital make-up of the electronic states", "method": {"name": "r²SCAN, with Löwdin's projections of the states", "program": "our DFT code", "known_error": "In our tests on 61 crystals, our DFT code and VASP agreed within 0.05 eV on a centre and 1 point on a share nine times in ten, but another choice of orbitals often changes a share by 10 to 60% of itself, and typically moves a centre by 0.1 eV, or by 0.3 for an early metal's d and 0.7 for a metal's p."}, "notes": ["Our DFT code projects the states on free atoms' orbitals, made orthogonal by Löwdin's method, and our own script averages over energy, so counts and shares are approximate.", "A shell's centre is the mean energy of the middle 80% of its filled states, over all its element's atoms, and its marks are the means around their 10% and 90% points. Its count includes its share of the bonds, so a formally empty shell has one too.", "Energies are from the Fermi level, and states are counted down to −12 eV, or −17 for La 5d. A shell may have gaps between its marks, so its centre is a mean and needn't be a level. Weight in a distant band can pull a mark far out, and the centre too.", "Densities of states are of both spins, and are converged to about 5%, except beside narrow peaks and in dips. Those at the Fermi level are averaged over about 0.1 eV, so beside a steep edge they take in its tail.", "The rest of the states lies in shells that aren't named, such as most elements' outer s, or in no orbital, as between the atoms. Most metals' empty p shells aren't projected on, so their neighbours' counts and shares take in part of that weight.", "The d shell of La is wide enough to take in part of the neighbours' states, so its weight in the filled states and at the Fermi level can be too high.", "The f shell of La is empty in the free atom, so its count is mixed in from other states, and its weight in the filled states and at the Fermi level depends much on the projection.", "These states are calculated without spin–orbit coupling, which would split Pt 5d."], "values": {"filled_shells": {"La 5d": {"electrons_per_atom": 2.0, "centre_eV": -2.55, "lower_mark_eV": -4.4, "upper_mark_eV": -0.3}, "La 4f": {"electrons_per_atom": 0.2, "centre_eV": -2.57, "lower_mark_eV": -4.0, "upper_mark_eV": -0.2}, "Pt 5d": {"electrons_per_atom": 8.9, "centre_eV": -3.68, "lower_mark_eV": -4.2, "upper_mark_eV": -3.2}, "Ag 4d": {"electrons_per_atom": 9.7, "centre_eV": -5.17, "lower_mark_eV": -5.3, "upper_mark_eV": -5.0}}, "states_at_the_fermi_level_per_eV_per_atom": 0.66, "mean_states_per_eV_per_atom_in_ranges_from_the_fermi_level": {"−1.5 to 0 eV": 0.48, "−0.3 to 0 eV": 0.66, "0 to 0.3 eV": 0.71, "0 to 1.5 eV": 1.33}, "shares_at_the_fermi_level_percent": {"La 5d": 63, "La 4f": 7, "Pt 5d": 4, "the rest": 25}, "states_at_the_fermi_level_per_eV_per_atom_of_its_element": {"La 5d": 0.78, "La 4f": 0.092, "Pt 5d": 0.064, "Ag 4d": 0.032}}, "structure": {"cell": {"a": 4.254, "b": 14.128, "c": 25.338}, "sites": [["La", "4c", 0, 0.4562, 0.25], ["La", "8f", 0, 0.0912, 0.6053], ["La", "8f", 0, 0.1763, 0.1718], ["La", "8f", 0, 0.3651, 0.5362], ["Pt", "4a", 0, 0, 0], ["Pt", "8f", 0, 0.2728, 0.072], ["Pt", "8f", 0, 0.4589, 0.6455], ["Ag", "4c", 0, 0.788, 0.25]], "relaxed_in": "r²SCAN", "starting_structure": "a calculated one from the Alexandria database"}, "ground_state": {"method": "r²SCAN", "program": "our DFT code", "energy_above_hull_meV_per_atom": 32, "magnetic_order": "none"}, "notes_on_the_results": {"notes": ["Within 1.5 eV of the Fermi level the density of states, per eV and atom and averaged over about 0.1 eV, is highest (1.78) at +0.90 eV. Within 1.5 eV of the Fermi level it is lowest (0.19) at the lower end of that range."]}, "run_times": {"this_property": ["Our DFT code, r²SCAN single point with density of states (26 atoms, 243 k-points, 768-point k-mesh for the density of states): 8.0 min on 16 vCPUs (Intel Xeon)."]}}